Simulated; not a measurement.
{"formula": "SnF2", "space_group": "Cc", "property": "spin–orbit splittings at the band edges", "method": {"name": "r²SCAN with spin–orbit coupling", "program": "dft", "known_error": "In our tests on 11 semiconductors with no atom heavier than tellurium, r²SCAN's split-off energies were typically 5% under the measured ones (in Carrier and Wei, arXiv:cond-mat/0403409), while its gaps are usually too narrow, and its spin splittings have had only one test against measurement (Sakano et al., arXiv:1205.3005)."}, "notes": ["The bands, and so the gap, were made self-consistent with spin–orbit coupling, with no atom moved.", "Coordinates of k are in the reciprocal axes of the conventional cell.", "The remaining notes are on the crystal's structure and ground state.", "The gap of a halide in r²SCAN+rVV10 is typically 25 to 35% too narrow, by our tests."], "caution": "The crystal's structure or ground state is in some doubt; see the notes after the results.", "structure": {"cell": {"a": 14.056, "b": 5.24, "c": 5.907, "beta": 109.58}, "sites": [["Sn", "4a", 0, 0.2362, 0], ["Sn", "4a", 0.2355, 0.2689, 0.6935], ["F", "4a", 0.0936, 0.0881, 0.5], ["F", "4a", 0.128, 0.3948, 0.8953], ["F", "4a", 0.2576, 0.0974, 0.3615], ["F", "4a", 0.433, 0.3916, 0.1461]], "relaxed_in": "r²SCAN+rVV10", "starting_structure": "a calculated one from the Alexandria database"}, "values": {"r²SCAN_gap_without_the_coupling_eV": 3.4, "r²SCAN_gap_with_the_coupling_eV": 3.37, "valence_top_at": "near k = (1, 0.03, 0)", "conduction_bottom_at": "near k = (0.02, 0, 0)", "valence_spin_splitting_meV": 1, "valence_spin_splitting_coefficient_α_eV_Å": 0.07, "conduction_spin_splitting_meV": 3, "conduction_spin_splitting_coefficient_α_eV_Å": 0.17}, "ground_state": {"method": "r²SCAN+rVV10", "program": "dft", "energy_above_hull_meV_per_atom": 38, "magnetic_order": "none"}, "notes_on_the_results": {"notes": ["Without the coupling, neither edge is a threefold level that lies clear of the other bands, so no split-off energy is given.", "Spins at the valence edge: the band's two branches lie 1.5 meV apart. The edge lies 0.033 Å⁻¹ from the zone-boundary point k = (1, 0, 0), where time reversal makes them meet, and under 1 meV higher than the band there. Near that point they part by 2αk, with a linear coefficient α of 0.07 eV Å roughly along [0 0 1], under 0.05 along [0 1 0], and next to nothing at right angles to both. The edge was found in a direction in which α is under 0.05 eV Å. The spins keep mostly to one axis, along [0 1 0]. Their component along it makes up 91% of their squared length, with each direction of k weighted by its splitting squared. Rashba's pattern makes up 71% of the spins' squared length, with the same weights.", "Spins at the conduction edge: the band's two branches lie 3.0 meV apart. The edge lies 0.010 Å⁻¹ from Γ, where time reversal makes them meet, and under 1 meV lower than the band there. Near Γ they part by 2αk, with a linear coefficient α of 0.17 eV Å roughly along [1 0 2] and next to nothing across it. The spins keep mostly to one axis, along [0 1 0]. Their component along it makes up 99% of their squared length, with each direction of k weighted by its splitting squared. Rashba's pattern makes up 57% of the spins' squared length, with the same weights.", "The remaining notes are on the crystal's structure and ground state.", "The crystal's relaxation moved far from the starting structure.", "The crystal lies 38 meV per atom above another structure of this formula, one from our own calculations in space group Pbcn.", "Another structure of this formula, a measured one (COD 1523455) in space group C2/c, lies 33 meV per atom below the crystal."]}, "run_times": {"this_property": ["r²SCAN single point, 2 runs (12 atoms): 9 s (48 k-points) and 22 s (200 k-points) on 4 vCPUs (AMD EPYC).", "r²SCAN single point with band energies (12 atoms, 48 k-points, bands at 86 k-points): 12 s on 16 vCPUs (AMD EPYC).", "r²SCAN single point with band energies (12 atoms, 48 k-points, bands at 10 k-points): 11 s on 4 vCPUs (AMD EPYC).", "r²SCAN+SOC single point with band energies (12 atoms, 48 k-points, with a search for the band edges over many further k-points): 29 s on 16 vCPUs (AMD EPYC).", "Together these used 14 vCPU-minutes."]}}